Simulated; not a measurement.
{"step": "C2H5* → C2H4* + H*", "face": "CoSi₂(111)", "about": "Part of a network of reactions for the thermal atomic layer deposition of CoSi2 on itself. The slab was cut from the crystal at rev-vdW-DF2's lattice (a = 5.349 Å), and is 10.7 Å thick, with its lowest 50% of atoms held and Si outermost. In rev-vdW-DF2 it had the lowest surface energy of 18 endings of 9 low-index faces that aren't polar, each in its smallest cell, at chemical potentials midway between those of the film's equilibria with its two neighbouring solids. In rev-vdW-DF2's tests of this slab with Cl, CO and an adatom, a finer k-mesh than the energies' moved an energy of adsorption by up to 0.02 eV (1.6%), a wider cell (where the site was the same) by 0.01 eV (1.2%), and more held layers by 0.09 eV (7.5%), where the percentages are of those energies' mean size.", "method": "Plane-wave PAW DFT in our DFT code. rev-vdW-DF2 made the structures and vibrations, from starts that learned potentials proposed, and r²SCAN+rVV10, optB88-vdW and RPBE are single points on those structures. optB88-vdW is close kin to rev-vdW-DF2, so their agreement shows little, and RPBE has no dispersion, so it binds large fragments too weakly. A star marks what is adsorbed. Each fragment is alone in its cell on a clean face, where a film that grows is crowded and rough. Energies are electronic, with no zero-point energy unless they say so. The slab is Co36Si72, with its lowest 54 atoms held, in a cell of 1.12 nm² by 27.5 Å, with a dipole correction. Its k-mesh is 2×2 shifted for structures and 3×3 shifted for energies, which are extrapolated from a Gaussian smearing of 0.2 eV. Each energy had a search for lower electronic states. rev-vdW-DF2's also tested for a magnet, and the other methods have spin only where it found one. Wavenumbers are with the slab held still, so by the reduced mass the stretch of a bond to one of its atoms is too low, by up to about half where that atom is much the lighter. Reactants and products are each at their lowest found, and apart, from runs that aren't among those timed here. Atoms count as bonded within 1.22 times the sum of their covalent radii plus 0.1 Å, and hollows of different stacking aren't told apart.", "search": "The learned potential PET-MAD began 18 scans and 40 guesses with the bonds half made, and refined the lowest, which it also tried at 24 other places. Another learned potential climbed from 32 copies of the lowest tops. DFT tried 2 of the lowest paths, and a lower one may exist. Moves between sites and conformers are taken to be faster than the step. One calculator jumped between all these structures, which is the likely cause of any warning on its trajectory's energy.", "known_errors": ["Against 15 barriers of small molecules on Ru, Rh, Ir and NiAl, derived from measurements (three are those of functionals that match molecular beams, one of them RPBE), the mean absolute error was 0.41 eV (46% of the mean size) in rev-vdW-DF2, 0.50 (55%) in r²SCAN+rVV10, 0.35 (39%) in optB88-vdW and 0.16 (18%) in RPBE. On average rev-vdW-DF2 put the 7 from the gas 0.56 eV (77%) too low, the 5 splittings on the surface 0.29 eV (31%) too low and the 3 recombinations 0.28 eV (22%) too high. In rev-vdW-DF2, 29 differences between them of over 0.2 eV (0.87 on average) were 58% off, and 86% had the right sign. So rev-vdW-DF2 missed our pass mark (0.2 eV and 25%, with differences under 50% off and 85% right in sign). RPBE met it. Trends between faces are barely tested. No measured case had a halogen, a precursor or a large ligand, or was on Mo or a silicide.", "A random 162 steps were searched again on PET-MAD alone, about three times as hard and from another seed. In rev-vdW-DF2 its top was over 0.1 eV lower (about 14% of a typical barrier) in 24, and that much higher in 11. Only 10 of the lower ones were converged saddles that lead to the products, and those were at most 0.5 eV lower.", "As a test of the program alone, VASP made r²SCAN+rVV10 single points on the same structures for 1099 steps of smaller fragments without spin. Its barriers differed from our DFT code's by a mean 0.004 eV (0.6% of their mean size), and by at most 0.03."], "outcome": "The top is a saddle that was converged on DFT's forces, with a negative curvature along its mode. DFT relaxations from its two sides gave the structures before and after it. Those could stop at 0.05 eV/Å, so either may be a shelf and no true minimum.", "top_above_the_reactants_eV": {"rev-vdW-DF2": 1.27, "r²SCAN+rVV10": 1.19, "optB88-vdW": 1.4, "RPBE": 1.43, "range": "0.24 eV, 18% of their mean size (0.21 eV without RPBE)"}, "reaction_energy_eV": {"rev-vdW-DF2": 0.51, "r²SCAN+rVV10": 0.3, "optB88-vdW": 0.68, "RPBE": 0.68, "range": "0.38 eV, 70% of their mean size (0.38 eV without RPBE)", "signs": "agree"}, "rates": {"about": "By transition-state theory, at kT/h over the highest in free energy of the top and the two sides, with no tunnelling, diffusion or count of equivalent paths. Where two fragments meet, a constant is per site, and is to be multiplied by both coverages. The adsorbate's atoms vibrate harmonically on a rigid slab, with imaginary modes and those under 50 cm⁻¹ raised to that, which understates the entropy of what is loosely bound.", "°C": [200, 300, 400], "forward": {"rev-vdW-DF2_zero_point_change_to_the_top_eV": -0.14, "rev-vdW-DF2_prefactor_over_the_top_at_300_°C_per_s": "6.5e+11", "log10_rate_constant_per_s": {"rev-vdW-DF2": [-0.2, 1.9, 3.4], "r²SCAN+rVV10": [0.6, 2.6, 4.0], "optB88-vdW": [-1.6, 0.8, 2.4], "RPBE": [-2.0, 0.5, 2.2], "range": [2.6, 2.1, 1.8], "range_without_RPBE": [2.2, 1.8, 1.6]}}, "backward": {"rev-vdW-DF2_zero_point_change_to_the_top_eV": -0.01, "rev-vdW-DF2_prefactor_over_the_top_at_300_°C_per_s": "7.3e+12", "log10_rate_constant_per_s": {"rev-vdW-DF2": [4.8, 6.3, 7.3], "r²SCAN+rVV10": [3.4, 5.1, 6.3], "optB88-vdW": [5.3, 6.7, 7.6], "RPBE": [4.9, 6.3, 7.3], "range": [1.9, 1.6, 1.3], "range_without_RPBE": [1.9, 1.6, 1.3]}}}, "in_rev-vdW-DF2": {"apart": {"C2H5*": "C to 1 Si", "C2H4*": "C to 1 Co and 1 Si (×2)", "H*": "H to 1 Co and 1 Si"}, "along_the_path": {"before": {"eV_against_the_top_on_the_structures_mesh": -1.28, "parting_C4–H5_Å": 1.1, "bonded": "C to 1 Si"}, "top": {"eV_against_the_top_on_the_structures_mesh": 0.0, "parting_C4–H5_Å": 1.63, "bonded": "C to 1 Si; C to 1 Co; H to 1 Co and 1 Si"}, "after": {"eV_against_the_top_on_the_structures_mesh": -0.12, "parting_C4–H5_Å": 2.1, "bonded": "C to 1 Si; C to 1 Co; H to 1 Co and 1 Si"}}, "at_the_top": {"bonds_to_the_slab_Å": {"C1–Si(s)": [1.91], "C4–Co(s)": [2.25], "H5–Co(s)": [1.54], "H5–Si(s)": [1.84]}, "own_bonds_Å": {"C1–H2": 1.1, "C1–H3": 1.1, "C1–C4": 1.51, "C4–H6": 1.1, "C4–H7": 1.1}, "bader_charge_e": -0.82, "bader_charges_e": {"C1": -0.6, "H2": 0.02, "H3": 0.03, "C4": -0.16, "H5": -0.17, "H6": 0.03, "H7": 0.03}, "work_function_eV": {"clean": 5.15, "with_it": 4.66}, "d_band_centre_of_the_bonded_atoms_when_clean_eV": -1.26, "largest_move_of_a_slab_atom_Å": 0.31, "wavenumbers_cm-1": "745i 145 168 233 354 511 572 695 817 966 979 1029 1119 1194 1383 1402 1775 2930 2947 2979 3008", "structure_Å": "C1 0.00 0.00 1.89; H2 0.59 -0.88 2.18; H3 -0.85 0.11 2.58; C4 0.85 1.25 1.75; H5 2.19 0.74 0.98; H6 1.60 1.41 2.54; H7 0.23 2.15 1.69; Si(s) -0.45 -0.13 0.04; Co(s) 1.56 1.12 -0.38; Si(s) 3.53 -0.06 0.01"}}, "run_times": ["a search for a fragment's poses with the learned potential PET-MAD (115 atoms): 336 s on 16 vCPUs (AMD EPYC).", "a search for a step's saddles with the learned potential PET-MAD (115 atoms): 1,805 s on 16 vCPUs (AMD EPYC).", "rev-vdW-DF2 search for a saddle and its ends in our DFT code, with the learned potential PET-MAD choosing the steps (115 atoms): 619 s on 16 vCPUs (AMD EPYC).", "rev-vdW-DF2 relaxation of a slab in our DFT code (108 atoms): 32 s on 16 vCPUs (AMD EPYC).", "rev-vdW-DF2 single point on a slab in our DFT code, with a search for lower electronic states, 3 runs (108 to 115 atoms): 19 to 503 s each on 16 vCPUs (AMD EPYC).", "r²SCAN+rVV10 single point on a slab in our DFT code, with a search for lower electronic states, 2 runs (108 to 115 atoms): 115 to 287 s each on 16 vCPUs (AMD EPYC).", "optB88-vdW single point on a slab in our DFT code, with a search for lower electronic states, 2 runs (108 to 115 atoms): 45 to 151 s each on 16 vCPUs (AMD EPYC, Intel Xeon).", "RPBE single point on a slab in our DFT code, with a search for lower electronic states, 2 runs (108 to 115 atoms): 34 to 64 s each on 16 vCPUs (AMD EPYC).", "searches for saddles and their ends with a learned potential, and not DFT (115 atoms): 27 s on one shared H100.", "rev-vdW-DF2 force constants of an adsorbate by finite differences in our DFT code, 2 runs (115 atoms): 365 to 672 s each on 16 vCPUs (AMD EPYC)."]}